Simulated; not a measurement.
{"material": "amorphous SiO₂/largely crystalline HfO₂ with an oxide layer of 75% C and 25% Al", "family": "dipole layers between amorphous silica and largely crystalline hafnia", "design": {"dopant": "C", "codopant": "Al", "share": 25}, "added_cations_1e14_per_cm2": {"Al": 1.81, "C": 5.44}, "method": "Learned potentials made this structure. NEP89 quenched the two films, and PET-MAD relaxed them, and then, with every mass set to 25 u, melted the middle of the stack at 5000 K, held it at 3200 K for 4.5 ps, cooled it to 1400 K in 9 ps and then to 100 K, and relaxed it. r²SCAN at 500 eV (PAW, Γ point, dipole correction) then relaxed it for up to 12 steps, towards 0.12 eV/Å. Atoms tagged 0 stayed where the potentials put them, and those tagged 2 moved as one body. The undoped stacks' and crystalline oxides' values were calculated beforehand in the DFT code, with the same PAW files. A threshold shift is the vacuum step of a blank, which is the same stack with a layer of HfO₂, less this stack's. In trials with C alone, no chain of bonds joined the silica to the hafnia in 12 of 16 cells. The shift of such a cell is that of two separate faces with the oxide between them, and not of a bonded gate stack. About half of the carbon was free CO₂.", "check_against_measurements": "This method missed its check: for six elements, differences between mean shifts were 0.32 V off, where 0.25 was allowed and predicting no change gives 0.44. That supports a large change's direction, and not its size. The other quantities are unchecked. Measured with Al alone, in other stacks: +40 mV for each 10¹⁴/cm² (Suarez-Segovia et al., IEEE Electron Device Letters), and +0.12 V for 0.56 nm of its oxide (Zheng et al., IEEE Transactions on Electron Devices, 2022). No measured shift was compared for C.", "limits": "There is no silicon channel, gate metal or fixed charge, and the layer was put at the interface by hand. The potentials have no explicit long-range electrostatics. PET-MAD's energies favour large dipoles more than r²SCAN's do, so it probably exaggerates differences between layers. The slab's free faces can set its gap. The melt's height is fixed by an assumed volume for each oxide, which the added thickness mostly repeats.", "note": "This is one small glass. Its step scatters from glass to glass by 0.6 to 1.2 V, depending on the layer, so only the mean of many is a prediction. A state's shares are as the DFT code divides it among the atoms, and another division would give other shares.", "zero_of_the_shifts": "The blank only adds HfO₂ to HfO₂, which should shift nothing, yet its vacuum step lies 0.26 ± 0.05 V from that of the stack with no layer, for an unknown cause. So the zero of these shifts is unsure by about that much, and those from the blank were mostly more negative than the measured ones.", "threshold_shift_of_all_cells_V": {"mean": -0.354, "standard_error": 0.119, "cells": 121, "mean_from_the_stack_with_no_layer": -0.088}, "r2SCAN": {"vacuum_step_hafnia_less_silica_eV": -2.087, "slab_gap_eV": 4.156, "highest_filled_state_shares": {"O": 0.95, "Si": 0.0, "Hf": 0.01, "C": 0.03, "Al": 0.0}, "lowest_empty_state_shares": {"O": 0.42, "Si": 0.0, "Hf": 0.58, "C": 0.0, "Al": 0.0}, "threshold_shift_V": 0.143, "largest_force_left_eV_per_angstrom": 0.105, "dopants": {"Al": {"effective_coordination_number": 4.08, "oxygen_bond_angstrom": 1.789, "share_of_its_oxygens_on_Si": 0.25, "share_of_its_oxygens_on_Hf": 0.5}, "C": {"effective_coordination_number": 2.26, "oxygen_bond_angstrom": 1.199, "share_of_its_oxygens_on_Si": 0.0, "share_of_its_oxygens_on_Hf": 0.29}}, "Si_O_Si_bridges": 47, "oxygens_on_one_Si": 2, "O_O_bonds": 0}, "structure_from_the_learned_potentials": {"cell_angstrom": [10.5, 10.5, 30.0], "elements": "O O O O O Si Si O Si Si Si Si O O O O O O Si O O O Si O Si Si O Si Si O O O O O O Si O O O O Si O O O O Si Si Si O O O Si Si Si O O O O O O O Si O O O Si O O Si Si O O Hf Hf O Hf Hf O Hf O O O O O Hf O O O O Hf O O Hf Hf Hf Hf Hf O Hf O O Hf Hf O O O O O O O O Hf O O Hf O Hf O O O O O Hf O O Hf O O O O O Hf O O O O Hf O Hf O O O Hf O O O O C O C O C Al O O C O O O Al O C O O O O C", "tags": "11100010101011010011110001001100010111001110101101010011110111000111000021212112221112111112212111112221211122222222222121111112212221112112122211111111111111111111111", "positions_angstrom": [[7.374, 0.748, 9.872], [1.418, 7.734, 9.947], [9.384, 9.657, 10.39], [3.056, 2.138, 5.347], [9.836, 2.84, 7.64], [6.588, 8.017, 8.596], [9.407, 7.051, 12.288], [6.633, 6.939, 7.392], [2.846, 8.241, 9.41], [5.746, 5.693, 6.904], [5.468, 3.56, 11.355], [9.728, 3.36, 6.085], [6.076, 0.609, 14.578], [8.161, 7.319, 16.148], [7.892, 8.933, 8.442], [2.648, 0.373, 11.296], [4.562, 0.267, 6.514], [6.863, 2.815, 7.58], [6.382, 6.587, 11.564], [1.597, 2.709, 11.795], [6.424, 2.392, 12.015], [6.442, 7.359, 10.102], [1.737, 2.535, 6.18], [1.404, 1.349, 7.257], [3.181, 6.99, 6.76], [0.81, 6.222, 10.066], [0.522, 5.616, 8.589], [4.098, 9.515, 7.381], [9.391, 10.042, 11.954], [3.91, 9.31, 13.129], [2.936, 9.624, 8.532], [5.341, 8.984, 8.27], [10.031, 4.957, 6.21], [0.137, 0.559, 12.168], [1.696, 6.51, 6.359], [1.272, 1.251, 11.222], [3.778, 8.559, 10.682], [2.481, 7.131, 13.174], [3.284, 7.019, 8.394], [5.412, 4.876, 8.266], [3.909, 9.889, 11.615], [0.66, 1.508, 9.733], [6.216, 4.984, 11.317], [1.871, 3.975, 6.949], [3.966, 3.819, 11.918], [6.883, 3.196, 5.985], [1.391, 6.12, 13.87], [2.355, 4.112, 11.967], [3.531, 8.483, 6.258], [1.946, 4.648, 13.434], [0.426, 2.668, 5.225], [3.976, 7.719, 13.495], [5.512, 3.273, 8.38], [0.095, 1.511, 8.212], [9.912, 6.486, 10.838], [7.808, 6.785, 12.327], [1.825, 5.196, 10.85], [10.356, 6.289, 13.353], [6.562, 4.777, 5.855], [5.338, 0.107, 11.375], [9.617, 8.625, 12.679], [8.472, 10.222, 9.2], [9.449, 0.382, 8.114], [4.343, 6.039, 6.18], [8.344, 2.953, 5.377], [6.754, 0.892, 11.404], [5.325, 2.876, 9.893], [5.175, 7.055, 12.567], [0.892, 5.282, 7.05], [4.426, 1.811, 6.138], [4.299, 2.592, 7.561], [5.72, 2.302, 5.29], [7.456, 1.846, 24.345], [0.484, 2.711, 20.571], [2.203, 0.703, 24.765], [0.559, 8.143, 20.604], [3.955, 1.853, 24.345], [5.816, 9.561, 21.086], [6.865, 8.117, 17.442], [2.2, 5.956, 24.773], [0.453, 3.106, 22.766], [9.203, 8.396, 24.714], [7.468, 4.242, 19.078], [7.497, 9.231, 19.138], [3.864, 2.996, 20.698], [5.708, 0.702, 24.768], [2.574, 6.439, 17.586], [0.434, 8.494, 16.8], [0.251, 9.309, 18.893], [7.452, 2.827, 20.581], [5.414, 1.82, 20.227], [0.45, 5.632, 22.958], [3.951, 7.106, 24.342], [9.219, 0.363, 19.448], [9.204, 9.764, 23.236], [5.843, 5.463, 19.381], [7.522, 8.023, 20.724], [2.211, 4.363, 21.131], [9.26, 5.457, 19.386], [9.291, 6.925, 20.833], [9.201, 5.954, 24.775], [0.452, 1.849, 24.346], [5.704, 9.767, 23.24], [5.796, 4.274, 21.108], [5.703, 5.958, 24.772], [2.112, 9.425, 21.154], [9.628, 5.884, 17.066], [8.035, 5.131, 15.658], [7.456, 0.381, 22.947], [5.702, 3.145, 24.72], [9.204, 3.141, 24.728], [2.202, 9.77, 23.236], [2.2, 8.397, 24.708], [0.452, 8.358, 22.755], [7.454, 7.103, 24.345], [0.452, 0.384, 22.95], [9.203, 4.513, 23.253], [7.462, 3.104, 22.766], [5.699, 8.399, 24.714], [7.571, 6.746, 18.963], [3.954, 8.358, 22.756], [9.148, 1.712, 21.024], [2.138, 5.42, 19.362], [0.46, 4.253, 19.185], [4.102, 9.593, 19.111], [5.84, 0.069, 19.167], [5.872, 3.205, 16.403], [7.458, 8.353, 22.758], [3.952, 5.631, 22.959], [2.423, 7.028, 20.506], [3.956, 0.384, 22.952], [5.703, 4.519, 23.25], [2.205, 3.144, 24.72], [9.359, 9.974, 17.351], [9.128, 4.245, 21.042], [2.258, 3.28, 17.294], [0.451, 7.105, 24.342], [0.154, 1.557, 19.001], [3.894, 8.477, 20.662], [9.202, 0.698, 24.766], [9.26, 9.458, 21.061], [7.455, 5.63, 22.958], [2.2, 4.517, 23.249], [3.955, 3.106, 22.763], [2.306, 0.356, 15.142], [8.113, 1.363, 15.386], [0.46, 6.724, 18.94], [8.575, 6.044, 16.218], [7.946, 0.233, 12.327], [10.34, 9.247, 17.623], [3.634, 2.195, 14.678], [7.098, 0.983, 14.982], [0.806, 6.766, 17.021], [7.531, 1.376, 19.069], [6.011, 9.83, 17.252], [2.983, 1.258, 14.896], [5.359, 6.702, 17.582], [1.392, 6.263, 15.448], [4.261, 7.493, 15.072], [3.935, 6.628, 16.51], [0.338, 2.644, 16.161], [5.118, 3.999, 16.076], [4.34, 4.822, 15.775], [5.577, 7.053, 20.561], [4.022, 4.506, 19.156], [2.32, 1.866, 20.588], [1.278, 2.952, 16.747]]}, "structure_after_r2SCAN": {"cell_angstrom": [10.5, 10.5, 30.0], "elements": "O O O O O Si Si O Si Si Si Si O O O O O O Si O O O Si O Si Si O Si Si O O O O O O Si O O O O Si O O O O Si Si Si O O O Si Si Si O O O O O O O Si O O O Si O O Si Si O O Hf Hf O Hf Hf O Hf O O O O O Hf O O O O Hf O O Hf Hf Hf Hf Hf O Hf O O Hf Hf O O O O O O O O Hf O O Hf O Hf O O O O O Hf O O Hf O O O O O Hf O O O O Hf O Hf O O O Hf O O O O C O C O C Al O O C O O O Al O C O O O O C", "tags": "11100010101011010011110001001100010111001110101101010011110111000111000021212112221112111112212111112221211122222222222121111112212221112112122211111111111111111111111", "positions_angstrom": [[7.404, 0.742, 9.876], [1.44, 7.732, 9.961], [9.408, 9.643, 10.384], [3.056, 2.138, 5.347], [9.836, 2.84, 7.64], [6.588, 8.017, 8.596], [9.49, 7.049, 12.31], [6.633, 6.939, 7.392], [2.861, 8.241, 9.41], [5.746, 5.693, 6.904], [5.526, 3.558, 11.35], [9.728, 3.36, 6.085], [6.173, 0.608, 14.549], [8.689, 7.455, 16.171], [7.892, 8.933, 8.442], [2.689, 0.352, 11.282], [4.562, 0.267, 6.514], [6.863, 2.815, 7.58], [6.475, 6.563, 11.543], [1.68, 2.703, 11.743], [6.463, 2.378, 12.009], [6.497, 7.345, 10.094], [1.737, 2.535, 6.18], [1.404, 1.349, 7.257], [3.181, 6.99, 6.76], [0.852, 6.211, 10.062], [0.522, 5.616, 8.589], [4.098, 9.515, 7.381], [9.443, 10.041, 11.943], [3.97, 9.294, 13.118], [2.936, 9.624, 8.532], [5.341, 8.984, 8.27], [10.031, 4.957, 6.21], [0.189, 0.559, 12.154], [1.696, 6.51, 6.359], [1.322, 1.244, 11.199], [3.816, 8.55, 10.668], [2.607, 7.097, 13.2], [3.284, 7.019, 8.394], [5.412, 4.876, 8.266], [3.953, 9.876, 11.604], [0.674, 1.495, 9.728], [6.32, 4.959, 11.305], [1.871, 3.975, 6.949], [4.036, 3.858, 11.919], [6.883, 3.196, 5.985], [1.498, 6.1, 13.884], [2.419, 4.11, 11.942], [3.531, 8.483, 6.258], [1.99, 4.621, 13.411], [0.426, 2.668, 5.225], [4.098, 7.702, 13.468], [5.512, 3.273, 8.38], [0.095, 1.511, 8.212], [9.973, 6.458, 10.87], [7.886, 6.779, 12.332], [1.889, 5.195, 10.826], [10.459, 6.322, 13.386], [6.562, 4.777, 5.855], [5.385, 0.086, 11.377], [9.68, 8.63, 12.679], [8.488, 10.21, 9.199], [9.449, 0.382, 8.114], [4.343, 6.039, 6.18], [8.344, 2.953, 5.377], [6.794, 0.879, 11.405], [5.346, 2.875, 9.895], [5.26, 7.043, 12.514], [0.892, 5.282, 7.05], [4.426, 1.811, 6.138], [4.299, 2.592, 7.561], [5.72, 2.302, 5.29], [8.066, 2.063, 24.344], [1.087, 2.922, 20.58], [2.813, 0.92, 24.763], [1.156, 8.359, 20.593], [4.565, 2.07, 24.344], [6.435, 9.79, 21.078], [7.403, 8.308, 17.451], [2.81, 6.173, 24.771], [1.063, 3.323, 22.765], [9.813, 8.613, 24.713], [8.045, 4.449, 19.116], [8.091, 9.444, 19.113], [4.468, 3.218, 20.697], [6.318, 0.92, 24.767], [3.044, 6.499, 17.485], [0.95, 8.603, 16.809], [0.854, 9.498, 18.876], [8.045, 3.027, 20.587], [6.021, 2.041, 20.233], [1.061, 5.849, 22.957], [4.561, 7.323, 24.341], [9.835, 0.579, 19.432], [9.814, 9.981, 23.235], [6.415, 5.672, 19.381], [8.111, 8.253, 20.72], [2.825, 4.598, 21.127], [9.828, 5.661, 19.415], [9.872, 7.148, 20.842], [9.811, 6.171, 24.774], [1.062, 2.066, 24.344], [6.314, 9.984, 23.238], [6.371, 4.5, 21.109], [6.313, 6.176, 24.771], [2.71, 9.631, 21.152], [10.046, 5.996, 17.199], [8.226, 5.252, 16.106], [8.066, 0.598, 22.946], [6.312, 3.362, 24.718], [9.814, 3.358, 24.727], [2.812, 9.987, 23.235], [2.81, 8.614, 24.707], [1.062, 8.575, 22.754], [8.064, 7.32, 24.343], [1.062, 0.602, 22.949], [9.813, 4.73, 23.252], [8.072, 3.321, 22.765], [6.309, 8.616, 24.713], [8.116, 6.953, 18.991], [4.564, 8.575, 22.755], [9.755, 1.919, 21.018], [2.715, 5.62, 19.342], [1.049, 4.449, 19.186], [4.717, 9.808, 19.102], [6.446, 0.297, 19.147], [5.86, 2.905, 16.636], [8.068, 8.57, 22.757], [4.562, 5.848, 22.958], [3.045, 7.266, 20.415], [4.566, 0.601, 22.951], [6.313, 4.736, 23.249], [2.815, 3.361, 24.719], [10.0, 10.219, 17.322], [9.734, 4.443, 21.059], [2.685, 3.302, 17.106], [1.061, 7.322, 24.341], [0.793, 1.752, 19.018], [4.497, 8.705, 20.655], [9.812, 0.915, 24.765], [9.867, 9.679, 21.049], [8.065, 5.847, 22.957], [2.81, 4.734, 23.248], [4.565, 3.323, 22.762], [2.528, 0.156, 15.433], [8.298, 1.259, 15.224], [1.022, 6.912, 18.95], [8.944, 6.163, 16.43], [7.994, 0.224, 12.322], [10.928, 9.43, 17.606], [3.618, 1.943, 14.428], [7.238, 0.927, 14.891], [1.249, 6.861, 17.022], [8.14, 1.592, 19.072], [6.602, 10.027, 17.23], [3.083, 1.034, 14.922], [5.861, 6.919, 17.588], [1.544, 6.21, 15.458], [4.512, 7.49, 15.016], [4.467, 6.708, 16.514], [0.582, 2.897, 16.207], [5.37, 3.875, 16.274], [4.87, 4.867, 15.89], [6.153, 7.271, 20.558], [4.597, 4.695, 19.116], [2.928, 2.089, 20.627], [1.617, 3.096, 16.671]]}, "run_times": ["melt and quench of 2 cells with the learned potential PET-MAD, 64 runs (167 atoms): 2,160 to 5,905 s each on 4 vCPUs (AMD EPYC, Intel Xeon).", "r²SCAN relaxation, 125 runs (167 atoms): 148 to 845 s each on 16 vCPUs (AMD EPYC, Intel Xeon).", "HSE06 single point, 4 runs (167 atoms): 375 to 515 s each on 16 vCPUs (AMD EPYC)."]}